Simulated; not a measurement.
{"formula": "YFe2O4", "space_group": "P-1", "property": "effective masses", "method": {"name": "r²SCAN+U without spin–orbit coupling or phonons, as the bare bands' conductivity masses, averaged over each edge's carriers at 300 K", "program": "The DFT code and BoltzTraP2 26.3.1"}, "notes": ["A carrier's mass is the harmonic mean over directions.", "The distance to the next band is the least at one k-point, among the states within 0.1 eV of the edge.", "The moments are held in their order, which a real crystal may have lost at 300 K. Another order, even of nearly the same energy, can halve or double a heavy mass.", "Values are capped at 50 mₑ. A heavier mass is only rough, and the interpolation's noise can make it far too light.", "These masses can depend strongly on the U, and with the same U two codes differed by a quarter in one of our tests. Real carriers in such a crystal may hop as small polarons, which are left out.", "The remaining notes are on the crystal's structure and ground state.", "In our tests on oxides, the gap in r²SCAN with a U missed measured ones by 0.5 eV on average, and was about as often too wide as too narrow.", "r²SCAN+U can choose the wrong magnetic order, or give one to a crystal that really has none."], "caution": "Some of these results are doubtful; see the notes after them.", "structure": {"cell": {"a": 3.469, "b": 6.06, "c": 8.696, "alpha": 104.58, "beta": 89.83, "gamma": 90.34}, "sites": [["Y", "1a", 0, 0, 0], ["Y", "1e", 0.5, 0.5, 0], ["Fe", "2i", 0.0061, 0.2118, 0.6383], ["Fe", "2i", 0.5011, 0.71, 0.6431], ["O", "2i", 0.0004, 0.7122, 0.1302], ["O", "2i", 0.0132, 0.881, 0.6086], ["O", "2i", 0.4997, 0.7869, 0.8797], ["O", "2i", 0.4963, 0.6407, 0.3787]], "relaxed_in": "r²SCAN+U (U = 2.5 eV on Fe)", "starting_structure": "a calculated one from the Materials Project"}, "values": {"electron_mass_mₑ": "over 50", "electron_masses_by_direction_mₑ": {"at 9° from [011]": 34, "at 7° from the normal to the bc plane": "over 50", "at 15° from [01−1]": "over 50"}, "electron_density_of_states_mass_mₑ": 22, "effective_density_of_conduction_states_at_300_K_per_cm3": 2.6e+21, "distance_to_the_next_conduction_band_of_its_spin_eV": 0.12, "hole_mass_mₑ": 28, "hole_masses_by_direction_mₑ": {"at 14° from the normal to the bc plane": 12, "at 19° from b": "over 50", "at 13° from the normal to the ab plane": "over 50"}, "hole_density_of_states_mass_mₑ": 19, "effective_density_of_valence_states_at_300_K_per_cm3": 2.1e+21, "distance_to_the_next_valence_band_of_its_spin_eV": 0.02}, "ground_state": {"method": "r²SCAN+U", "program": "dft", "energy_above_hull_meV_per_atom": 39, "magnetic_order": "antiferromagnetic"}, "notes_on_the_results": {"notes": ["Electrons: 34.1 mₑ at 9° from [011], 120 at 7° from the normal to the bc plane and 160 at 15° from [01−1], with a harmonic mean of 68. Their density-of-states mass, with all bands and valleys, is 22.0 mₑ. At the edge's own wavevector, the next band of its spin lies 0.22 eV higher. Among the states within 0.1 eV of the edge, that vertical distance falls to about 0.12 eV.", "Holes: 12.3 mₑ at 14° from the normal to the bc plane, 54 at 19° from b and 110 at 13° from the normal to the ab plane, with a harmonic mean of 27.6. Their density-of-states mass, with all bands and valleys, is 19.2 mₑ. At the edge's own wavevector, the next band of its spin lies 0.19 eV lower. Among the states within 0.1 eV of the edge, that vertical distance falls to about 0.02 eV.", "The magnetic cell is twice as large as the crystal's primitive cell. That folds the bands, so the next band can be the same one, brought from another wavevector.", "The remaining notes are on the crystal's structure and ground state.", "The crystal's structure is within 0.1 Å of space group P2/m.", "The lowest calculated mixture of competing phases rests on the fitted energy of Fe, with which that metal's compounds are usually off by 0.1 eV for each of its atoms, and seldom by over 0.3. Alloys and other metal-rich compounds of Fe are left out in r²SCAN+U, and one of them might lower the mixture."], "on_the_method": {"known_error": "We have no test on magnets or on bands as narrow as its electrons' and holes', whose masses depend strongly on the functional and the U, and whose real carriers often hop as small polarons."}}, "run_times": {"this_property": ["r²SCAN+U single point with band energies, 4 runs (28 atoms, 120 k-points, spin-polarised): from 52 s (bands at 50 k-points) to 2.6 min (bands at 320 k-points) on 16 vCPUs (AMD EPYC), summing to 7.1 min.", "BoltzTraP2, band interpolation and Boltzmann transport (28 atoms, 20 bands, 105 irreducible k-points): 5 s on 4 vCPUs (AMD EPYC).", "Together these used 1.9 vCPU-hours."]}}